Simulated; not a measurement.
{"formula": "CsPr(CO3)2", "space_group": "P-1", "property": "Bader charges", "method": {"name": "r²SCAN, with Bader's analysis of the density", "program": "our DFT code", "known_error": "In our tests on ten compounds of lanthanides with 4f in the core, our DFT code's charge on the lanthanide was 0.03 to 0.08 e higher than VASP's, and no other element's differed by more."}, "notes": ["A Bader charge is not an oxidation state: in a salt it's usually smaller, and in an alloy it also counts how the atoms share the space.", "Our own script averages the atoms' charges, and gives any maximum of the density on a bond between two like atoms of a non-metal or metalloid to those atoms.", "The remaining notes are on the crystal's structure and ground state.", "Pr is calculated as trivalent, with its 4f electrons held in the core, so their moment and levels are left out. Its PAW file is pslibrary's, regenerated with an added f projector that was set by agreement with VASP.", "Pr's filled 4f level can really lie above the anions' bands, and narrow the gap greatly.", "The gap in r²SCAN is usually too narrow, unless a real 4f level lies inside it."], "values": {"mean_charges_e": {"Cs": 0.91, "Pr": 2.35, "C": 2.34, "O": -1.32}, "mean_basin_volumes_Å3": {"Cs": 34.0, "Pr": 16.9, "C": 3.1, "O": 15.6}}, "structure": {"cell": {"a": 8.602, "b": 8.902, "c": 8.972, "alpha": 98.48, "beta": 96.2, "gamma": 115.22}, "sites": [["Cs", "2i", 0.2393, 0.1888, 0.0296], ["Cs", "2i", 0.2416, 0.029, 0.5356], ["Pr", "2i", 0.2443, 0.7146, 0.039], ["Pr", "2i", 0.2609, 0.5209, 0.548], ["C", "2i", 0.004, 0.7279, 0.7115], ["C", "2i", 0.0247, 0.2887, 0.7897], ["C", "2i", 0.4178, 0.6011, 0.2663], ["C", "2i", 0.4555, 0.8591, 0.7557], ["O", "2i", 0.0457, 0.6307, 0.6181], ["O", "2i", 0.0631, 0.421, 0.898], ["O", "2i", 0.0946, 0.8037, 0.8465], ["O", "2i", 0.105, 0.8505, 0.2025], ["O", "2i", 0.1132, 0.2968, 0.6843], ["O", "2i", 0.1321, 0.2553, 0.3379], ["O", "2i", 0.2775, 0.6153, 0.2892], ["O", "2i", 0.3965, 0.7258, 0.8174], ["O", "2i", 0.4438, 0.8313, 0.6098], ["O", "2i", 0.4702, 0.626, 0.1406], ["O", "2i", 0.4783, 0.9917, 0.1617], ["O", "2i", 0.4968, 0.5624, 0.3736]], "relaxed_in": "r²SCAN", "starting_structure": "a measured one from the Crystallography Open Database"}, "ground_state": {"method": "r²SCAN", "program": "our DFT code", "energy_above_hull_meV_per_atom": 0, "magnetic_order_without_4f_moments": "none"}, "run_times": {"this_property": ["Our DFT code, r²SCAN single point with Bader charges (40 atoms, 80 k-points): 55 s on 16 vCPUs (AMD EPYC)."]}}